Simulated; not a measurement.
{"formula": "ZnCrRhO4", "space_group": "Imma", "property": "phonon spectrum", "method": {"name": "harmonic phonons by finite displacements in r²SCAN+U", "program": "The DFT code for the forces and phonopy 4.13 for the interpolation, with our own scripts for the force constants and sums", "known_error": "In our tests of r²SCAN on magnetic insulators, mostly with a U, the highest optical frequency at Γ, without any longitudinal shift, was typically 1% from the measured one and at worst 35% (17 crystals), and the entropy, which lacks the spins' part, up to 22% too low (4)."}, "notes": ["The force constants are from frozen waves at 6 distinct wavevectors, on a superlattice that is at least 11 Å across.", "Its magnetic state has less symmetry than its space group, as has any distortion that comes with it, which can split modes, and where it makes two kinds of one named point, the softer is listed.", "The LO–TO splitting is from Born charges and ε∞ found by perturbation theory with PBEsol+U, on the crystal as relaxed in PBEsol+U, with a U of 2.8 eV on Cr, so the longitudinal modes and the highest frequency are less sure than the rest.", "The optical frequencies at Γ are without the shift of the longitudinal modes.", "The sums over the modes are given whether or not the crystal survives to each temperature, and leave out anharmonicity, thermal expansion and the spins' part.", "An instability between the calculated wavevectors could be missed, as could a weak one to a uniform strain.", "The Debye temperature is that of a Debye spectrum with the same mean frequency, and can lie far from the usual one, which rests on the sound waves.", "The dispersion's lines are in the reciprocal axes of the conventional cell, and run from Γ up to the wave that doubles the primitive cell. A point with * is interpolated, which is least sure for the lowest branches, and can make a real mode imaginary. At ζ = 0 the longitudinal modes have their shift for that direction. The moments make some equivalent directions unlike. Each line is only one of those, and its indices don't say which.", "Wavevectors q are in the reciprocal axes of the conventional cell.", "The remaining notes are on the crystal's structure and ground state.", "In our tests on oxides, the gap in r²SCAN with a U missed measured ones by 0.5 eV on average, and was about as often too wide as too narrow.", "r²SCAN+U can choose the wrong magnetic order, or give one to a crystal that really has none."], "structure": {"cell": {"a": 5.887, "b": 6.036, "c": 8.395}, "sites": [["Zn", "4e", 0, 0.25, 0.6299], ["Cr", "4c", 0.25, 0.25, 0.25], ["Rh", "4a", 0, 0, 0], ["O", "8h", 0, 0.0254, 0.2444], ["O", "8i", 0.2333, 0.25, 0.013]], "relaxed_in": "r²SCAN+U (U = 1 eV on Cr)", "starting_structure": "a calculated one from the Alexandria database"}, "values": {"has_imaginary_modes": false, "highest_frequency_cm-1": 677, "optical_frequencies_at_gamma_cm-1": [170, 176, 176, 177, 179, 180, 186, 194, 203, 291, 294, 320, 326, 330, 397, 424, 445, 457, 465, 467, 474, 475, 476, 480, 497, 504, 511, 511, 513, 518, 536, 579, 582, 585, 597, 599, 600, 631, 651], "highest_longitudinal_frequency_at_gamma_cm-1": 655, "frequencies_at_zone_boundary_cm-1": {"q = (1/2, 0, 1/2)": [96, 96, 128, 129, 156, 172, 175, 184, 186, 202, 233, 264, 267, 271, 274, 305, 314, 361, 434, 444, 452, 453, 454, 477, 490, 491, 504, 507, 516, 530, 535, 539, 551, 553, 568, 570, 581, 585, 611, 616, 626, 670], "q = (0, 1/2, 1/2)": [99, 100, 126, 130, 163, 168, 176, 184, 192, 220, 220, 226, 235, 266, 267, 308, 324, 376, 432, 437, 442, 451, 462, 466, 483, 486, 493, 504, 528, 530, 540, 542, 548, 558, 573, 577, 583, 591, 606, 612, 631, 677], "q = (0, 0, 1)": [118, 118, 136, 149, 160, 162, 170, 175, 214, 220, 230, 232, 261, 261, 265, 286, 321, 349, 443, 447, 450, 451, 451, 478, 483, 489, 492, 514, 522, 534, 546, 548, 553, 553, 559, 560, 587, 593, 605, 618, 627, 645], "q = (1/2, 1/2, 0)": [120, 120, 142, 142, 165, 165, 172, 172, 221, 221, 231, 231, 265, 266, 275, 275, 326, 326, 442, 442, 457, 457, 458, 458, 489, 489, 509, 509, 520, 520, 547, 547, 556, 556, 562, 562, 590, 590, 613, 613, 633, 633]}, "dispersion_cm-1": {"(ζ, 0, 0)": {"ζ = 0": [0, 0, 0, 170, 176, 176, 177, 180, 184, 186, 194, 203, 291, 294, 326, 326, 330, 397, 424, 445, 460, 465, 467, 474, 475, 476, 480, 504, 511, 511, 513, 518, 536, 573, 579, 582, 585, 599, 600, 631, 638, 651], "ζ = 1/2*": [84, 100, 140, 142, 163, 163, 169, 190, 193, 195, 210, 263, 266, 290, 294, 301, 306, 349, 430, 449, 455, 460, 465, 467, 474, 480, 508, 510, 514, 527, 538, 541, 542, 568, 572, 574, 577, 577, 604, 620, 626, 661], "ζ = 1": [118, 118, 136, 149, 160, 162, 170, 175, 214, 220, 230, 232, 261, 261, 265, 286, 321, 349, 443, 447, 450, 451, 451, 478, 483, 489, 492, 514, 522, 534, 546, 548, 553, 553, 559, 560, 587, 593, 605, 618, 627, 645]}, "(0, ζ, 0)": {"ζ = 0": [0, 0, 0, 176, 176, 177, 178, 179, 180, 187, 194, 203, 291, 294, 320, 326, 330, 397, 424, 445, 457, 465, 467, 474, 475, 480, 481, 497, 504, 511, 511, 513, 518, 569, 579, 582, 585, 597, 600, 631, 651, 652], "ζ = 1/2*": [95, 101, 135, 155, 161, 170, 173, 184, 194, 199, 202, 225, 231, 282, 297, 298, 311, 369, 433, 441, 448, 449, 450, 461, 482, 494, 507, 510, 514, 516, 529, 535, 546, 573, 573, 580, 581, 588, 604, 624, 628, 666], "ζ = 1": [118, 118, 136, 149, 160, 162, 170, 175, 214, 220, 230, 232, 261, 261, 265, 286, 321, 349, 443, 447, 450, 451, 451, 478, 483, 489, 492, 514, 522, 534, 546, 548, 553, 553, 559, 560, 587, 593, 605, 618, 627, 645]}, "(0, 0, ζ)": {"ζ = 0": [0, 0, 0, 170, 176, 176, 179, 180, 185, 186, 194, 203, 291, 298, 320, 326, 332, 402, 424, 445, 457, 465, 467, 474, 476, 476, 480, 497, 504, 511, 511, 518, 536, 565, 579, 582, 585, 597, 599, 627, 651, 655], "ζ = 1/2*": [64, 71, 130, 154, 160, 162, 178, 186, 188, 200, 207, 208, 278, 293, 294, 305, 325, 374, 432, 448, 456, 458, 466, 472, 477, 478, 496, 501, 511, 528, 529, 538, 545, 560, 569, 578, 595, 596, 601, 615, 634, 662], "ζ = 1": [118, 118, 136, 149, 160, 162, 170, 175, 214, 220, 230, 232, 261, 261, 265, 286, 321, 349, 443, 447, 450, 451, 451, 478, 483, 489, 492, 514, 522, 534, 546, 548, 553, 553, 559, 560, 587, 593, 605, 618, 627, 645]}}, "density_of_states": {"bin_width_cm-1": 40, "percent_of_modes": [0, 1, 3, 6, 12, 6, 4, 7, 2, 1, 3, 13, 10, 11, 11, 7, 2]}, "mean_frequency_cm-1": 394, "mean_frequency_by_element_cm-1": {"Zn": 186, "Cr": 316, "Rh": 262, "O": 498}, "debye_temperature_of_the_mean_frequency_K": 756, "widest_gap_cm-1": 22, "branch_groups": [{"branches": 18, "range_cm-1": [0, 402], "kinetic_energy_percent": {"Zn": 32, "Rh": 28, "Cr": 26, "O": 14}}, {"branches": 24, "range_cm-1": [424, 677], "kinetic_energy_percent": {"O": 89}}], "zero_point_energy_meV_per_atom": 73.3, "vibrational_free_energy_meV_per_atom": {"50 K": 73, "100 K": 72, "200 K": 66, "298 K": 53, "600 K": -22, "1000 K": -177}, "vibrational_entropy_J_per_K_mol_atoms": {"50 K": 0.6, "100 K": 3.1, "200 K": 9.7, "298 K": 16.1, "600 K": 30.7, "1000 K": 42.8}, "isochoric_heat_capacity_J_per_K_mol_atoms": {"50 K": 1.7, "100 K": 5.9, "200 K": 13.6, "298 K": 18.2, "600 K": 22.9, "1000 K": 24.2}, "isochoric_specific_heat_at_298_K_J_per_g_K": 0.448, "mean_on_site_force_constant_N_per_m": {"Zn": 159, "Cr": 358, "Rh": 530, "O": 247}, "rms_displacement_along_one_axis_at_298_K_Å": {"Zn": 0.071, "Cr": 0.058, "Rh": 0.052, "O": 0.067}, "rms_displacement_along_one_axis_at_0_K_Å": {"Zn": 0.04, "Cr": 0.036, "Rh": 0.029, "O": 0.049}, "rms_displacement_by_axis_at_298_K_Å": {"Zn": {"a": 0.071, "b": 0.071, "c": 0.071}, "Cr": {"a": 0.057, "b": 0.059, "c": 0.057}, "Rh": {"a": 0.054, "b": 0.051, "c": 0.052}, "O": {"a": 0.067, "b": 0.067, "c": 0.067}}}, "ground_state": {"method": "r²SCAN+U", "program": "dft", "energy_above_hull_meV_per_atom": 0, "magnetic_order": "antiferromagnetic"}, "notes_on_the_results": {"notes": ["The zone's boundary is listed only where a wave doubles the cell. The softest mode there has 48% of its kinetic energy on Rh, 21% on O, 19% on Zn and 12% on Cr, and moves the atoms mostly along b.", "The forces are those of its calculated antiferromagnetic order at 0 K."]}, "run_times": {"this_property": ["r²SCAN+U single point, 121 runs (spin-polarised): from 25 s (28 atoms, 96 k-points) to 5.3 min (56 atoms, 48 k-points) on 16 vCPUs, summing to 3.4 h.", "PBEsol+U single point (28 atoms, 32 k-points, spin-polarised): 37 s on 4 vCPUs (Intel Xeon).", "PBEsol+U single point, 2 runs (28 atoms, spin-polarised): 35 s (192 k-points) and 40 s (147 k-points) on 16 vCPUs (Intel Xeon).", "PBEsol+U relaxation (28 atoms, 64 k-points, spin-polarised, 6 steps): 30 s on 16 vCPUs (Intel Xeon).", "PBEsol+U single point with band energies, 2 runs (28 atoms, 147 k-points, spin-polarised): 24 s (bands at 81 k-points) and 33 s (bands at 6 k-points) on 16 vCPUs.", "PBEsol+U DFPT permittivity and Born charges with their ground state (28 atoms, 81 k-points, further k-points of its own for the field's response, spin-polarised): 3.9 min on 16 vCPUs (Intel Xeon).", "phonopy, phonon spectrum and thermal properties from given force constants (14 atoms): 8 s on 4 vCPUs (AMD EPYC).", "phonopy, phonon density of states from given force constants (14 atoms): 4 s on 4 vCPUs (AMD EPYC).", "phonopy, phonon dispersion from given force constants (14 atoms): 2 s on 4 vCPUs (AMD EPYC).", "Together these used 56 vCPU-hours."]}}